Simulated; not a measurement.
{"material": "amorphous Sc₀.₉Mg₀.₁O₁.₄₅ on InP", "family": "amorphous insulators on silicon, germanium and other cubic channels", "design": {"channel": "InP", "host": "Sc", "guest": "Mg", "share": 0.1, "nitrogen": 0}, "what": "one cell of amorphous Sc₀.₉Mg₀.₁O₁.₄₅", "formula": "Mg4Sc40O64", "method": "Quenched from the melt with the learned potential PET-MAD, which also gave the vibrations, and relaxed with its cell in r²SCAN (our DFT code). The gap with vibrations is from one snapshot, so its difference from the gap at rest is noisy. A gap is at Γ. It passes over one filled level for every 20 anions, and up to as many empty ones that are spread over fewer than ten atoms. Our DFT code is version 0.2.0, and VASP is version 6.6.1, in our patched build r10. PET-MAD gives forces in two ways, as the gradient of its energy and by a quicker direct prediction, which needn't agree with it. This cell was quenched with the gradient, and the glasses in the method's own check against measurements with the direct forces. The optical permittivity is from r²SCAN in VASP.", "check_against_measurements": {"summary": "This method failed its check, against internal photoemission from one group on 12 channels and photoemission from seven groups on silicon. Between channels, a change in the insulator's conduction edge over the channel's valence edge was 0.68 eV off (root mean square), where 0.5 was allowed and predicting no change gives 0.70. A change of insulator was 0.69 eV off for electrons, against 0.64, and 0.87 for holes, against 0.92. Without silica, both were about twice as far off as predicting no change. Against internal photoemission, the conduction edges of insulators other than silica lay 0.5 eV too low on silicon, on average, and 0.5 eV too high on germanium. Barriers for holes were 0.7 eV too high on average, and Al₂O₃'s and HfO₂'s on silicon 0.9 to 2.3 eV too high. Nine of the alloy channels weren't compared, SiGe among them. The channel's gap, which the barrier for electrons subtracts, is unchecked, as are the density, the permittivity and the bonds.", "properties": {}}, "caveats": ["By our own rule, a cell is partly crystallised if its cations' strongest Bragg peak is over half a perfect crystal's. Glassy ones have 0.15 to 0.4 of it, and some lie between.", "The hybrid's gaps of these glasses can miss those of real films by about 2 eV either way. Silica's is 9.9 eV against a measured 8.9 (Afanas'ev and Stesmans, 2000)."], "quench_ps": 13.8, "partly_crystallised": false, "density_g_cm3": 3.645, "optical_permittivity_zz": 4.117, "gap_ev": {"r2scan": 4.34, "hse06": 5.48, "dielectric_dependent_pbe0": 6.167, "dielectric_dependent_pbe0_with_vibrations": 6.0}, "cations": {"Mg": {"anions_around": 5.0, "median_bond_angstrom": 2.047}, "Sc": {"anions_around": 5.925, "median_bond_angstrom": 2.113}}, "largest_force_left_ev_angstrom": 0.045, "structure_from_learned_potential": {"lattice_angstrom": [[11.006, 0.0, 0.0], [0.0, 11.006, 0.0], [0.0, 0.0, 11.006]], "sites_fractional": [["O", 0.3033, 0.1682, 0.2846], ["O", 0.1727, 0.9524, 0.0663], ["O", 0.1954, 0.702, 0.1077], ["Sc", 0.7769, 0.863, 0.6263], ["O", 0.1102, 0.0028, 0.5877], ["O", 0.9197, 0.3043, 0.1922], ["Sc", 0.9135, 0.7144, 0.4638], ["Sc", 0.0457, 0.0688, 0.9907], ["Sc", 0.9877, 0.3696, 0.5026], ["O", 0.058, 0.2096, 0.4283], ["Sc", 0.0313, 0.3511, 0.0419], ["O", 0.3051, 0.5026, 0.6507], ["O", 0.2656, 0.8869, 0.2893], ["Sc", 0.6318, 0.3777, 0.8049], ["Sc", 0.9627, 0.6092, 0.7359], ["O", 0.6041, 0.166, 0.4355], ["Sc", 0.4269, 0.3749, 0.5908], ["Sc", 0.7947, 0.2063, 0.0893], ["O", 0.1449, 0.598, 0.7992], ["O", 0.5926, 0.4757, 0.6217], ["Sc", 0.4886, 0.2251, 0.2868], ["Sc", 0.6629, 0.1438, 0.62], ["Sc", 0.3544, 0.751, 0.1987], ["O", 0.5059, 0.318, 0.9292], ["O", 0.8595, 0.8905, 0.4584], ["O", 0.7515, 0.676, 0.5729], ["Sc", 0.4657, 0.1587, 0.8408], ["O", 0.9227, 0.0637, 0.128], ["O", 0.4319, 0.3591, 0.1562], ["O", 0.4177, 0.8773, 0.0789], ["Mg", 0.5977, 0.3963, 0.0742], ["O", 0.3743, 0.1072, 0.0018], ["O", 0.9205, 0.6759, 0.9123], ["O", 0.85, 0.104, 0.3416], ["Sc", 0.9404, 0.0716, 0.504], ["O", 0.4888, 0.72, 0.6435], ["Sc", 0.2906, 0.9251, 0.91], ["O", 0.928, 0.2055, 0.9302], ["O", 0.8064, 0.4935, 0.7591], ["Mg", 0.5246, 0.6958, 0.9751], ["O", 0.7483, 0.3562, 0.9737], ["O", 0.6946, 0.8962, 0.2501], ["O", 0.7176, 0.5386, 0.1322], ["Sc", 0.4318, 0.4992, 0.2739], ["Sc", 0.7048, 0.5336, 0.4738], ["Sc", 0.2949, 0.6958, 0.7273], ["Mg", 0.8633, 0.4924, 0.2363], ["O", 0.8035, 0.6431, 0.3367], ["O", 0.9725, 0.5206, 0.0966], ["O", 0.0554, 0.3241, 0.6738], ["Sc", 0.0387, 0.9176, 0.7459], ["O", 0.4952, 0.8136, 0.3489], ["Sc", 0.167, 0.889, 0.4458], ["Sc", 0.9039, 0.3219, 0.7809], ["O", 0.6075, 0.0465, 0.7882], ["O", 0.3193, 0.6192, 0.3465], ["O", 0.6592, 0.273, 0.2091], ["Sc", 0.3198, 0.293, 0.0159], ["O", 0.7444, 0.2336, 0.7666], ["O", 0.9979, 0.4404, 0.8795], ["O", 0.4139, 0.7832, 0.8547], ["O", 0.9258, 0.8108, 0.1499], ["Sc", 0.171, 0.5956, 0.4651], ["Sc", 0.32, 0.0277, 0.1675], ["O", 0.5265, 0.2551, 0.6886], ["O", 0.7003, 0.0641, 0.0143], ["O", 0.3687, 0.0166, 0.7532], ["O", 0.8546, 0.0229, 0.6747], ["O", 0.2868, 0.2645, 0.8218], ["Sc", 0.8091, 0.5274, 0.9677], ["O", 0.0514, 0.977, 0.3261], ["Sc", 0.2357, 0.2753, 0.4111], ["Sc", 0.6591, 0.6911, 0.2259], ["O", 0.1383, 0.4298, 0.4027], ["O", 0.1367, 0.053, 0.8348], ["Sc", 0.5929, 0.9667, 0.3811], ["O", 0.8348, 0.2282, 0.5452], ["O", 0.1377, 0.2085, 0.0938], ["O", 0.6826, 0.8068, 0.7778], ["Sc", 0.4393, 0.7015, 0.4703], ["Sc", 0.5206, 0.891, 0.73], ["O", 0.4818, 0.6283, 0.1423], ["O", 0.4181, 0.364, 0.4044], ["Sc", 0.0976, 0.8348, 0.193], ["O", 0.5033, 0.0484, 0.2362], ["Sc", 0.023, 0.1534, 0.251], ["O", 0.6128, 0.5589, 0.8873], ["O", 0.6657, 0.7834, 0.0469], ["O", 0.1844, 0.8246, 0.8009], ["O", 0.9216, 0.947, 0.8966], ["O", 0.0025, 0.5608, 0.5547], ["Sc", 0.1841, 0.4152, 0.7795], ["Sc", 0.227, 0.1281, 0.6969], ["Sc", 0.5919, 0.9501, 0.1032], ["Sc", 0.8418, 0.8168, 0.9948], ["O", 0.5641, 0.5799, 0.3735], ["Mg", 0.8673, 0.9397, 0.2704], ["O", 0.0789, 0.736, 0.3815], ["Sc", 0.6413, 0.6335, 0.7205], ["O", 0.616, 0.9525, 0.5678], ["O", 0.297, 0.2377, 0.5713], ["O", 0.2631, 0.749, 0.5483], ["Sc", 0.7591, 0.2489, 0.3707], ["Sc", 0.7841, 0.0705, 0.8491], ["O", 0.2015, 0.4348, 0.9893], ["Sc", 0.0988, 0.601, 0.9886], ["O", 0.8298, 0.4182, 0.4025], ["O", 0.9502, 0.7776, 0.6613]]}, "structure_after_r2scan": {"lattice_angstrom": [[10.863, -0.067, 0.016], [-0.067, 11.168, 0.122], [0.016, 0.122, 10.963]], "sites_fractional": [["O", 0.3019, 0.1696, 0.2823], ["O", 0.1701, 0.9533, 0.0685], ["O", 0.1964, 0.7044, 0.1091], ["Sc", 0.7777, 0.8612, 0.6248], ["O", 0.1134, 0.0027, 0.587], ["O", 0.917, 0.3001, 0.1951], ["Sc", 0.9155, 0.7142, 0.4651], ["Sc", 0.0456, 0.0694, 0.9911], ["Sc", 0.9864, 0.3669, 0.5025], ["O", 0.0559, 0.2105, 0.425], ["Sc", 0.0322, 0.3512, 0.0431], ["O", 0.2952, 0.5027, 0.6335], ["O", 0.2658, 0.8876, 0.2902], ["Sc", 0.6315, 0.3783, 0.7988], ["Sc", 0.9639, 0.6089, 0.7366], ["O", 0.6021, 0.1675, 0.4335], ["Sc", 0.423, 0.3733, 0.5878], ["Sc", 0.7926, 0.2054, 0.086], ["O", 0.1494, 0.5978, 0.7988], ["O", 0.5871, 0.4788, 0.6244], ["Sc", 0.4891, 0.2254, 0.2859], ["Sc", 0.6633, 0.1439, 0.6157], ["Sc", 0.3552, 0.7538, 0.2031], ["O", 0.5066, 0.3169, 0.9266], ["O", 0.861, 0.888, 0.4581], ["O", 0.7493, 0.6768, 0.5735], ["Sc", 0.4705, 0.1569, 0.8419], ["O", 0.9188, 0.0639, 0.1276], ["O", 0.4321, 0.3641, 0.154], ["O", 0.4152, 0.8831, 0.0806], ["Mg", 0.5981, 0.3957, 0.0701], ["O", 0.3725, 0.1096, 0.001], ["O", 0.9234, 0.6734, 0.9138], ["O", 0.845, 0.0986, 0.3414], ["Sc", 0.9412, 0.0686, 0.5019], ["O", 0.4856, 0.7201, 0.6489], ["Sc", 0.2904, 0.9249, 0.9149], ["O", 0.9285, 0.2061, 0.9303], ["O", 0.8043, 0.4946, 0.7588], ["Mg", 0.5275, 0.6949, 0.9754], ["O", 0.7521, 0.3568, 0.971], ["O", 0.6928, 0.8921, 0.2509], ["O", 0.7187, 0.5387, 0.1323], ["Sc", 0.4326, 0.5016, 0.2725], ["Sc", 0.7064, 0.5331, 0.4768], ["Sc", 0.2936, 0.7035, 0.7299], ["Mg", 0.865, 0.4926, 0.2385], ["O", 0.8071, 0.6399, 0.3386], ["O", 0.9771, 0.5167, 0.0991], ["O", 0.0517, 0.327, 0.6754], ["Sc", 0.0375, 0.9187, 0.7463], ["O", 0.4917, 0.816, 0.3554], ["Sc", 0.1689, 0.8868, 0.4475], ["Sc", 0.902, 0.3256, 0.7866], ["O", 0.6096, 0.0449, 0.7852], ["O", 0.3205, 0.6183, 0.3495], ["O", 0.6581, 0.2716, 0.2046], ["Sc", 0.3227, 0.2932, 0.0121], ["O", 0.7442, 0.2343, 0.7645], ["O", 0.9985, 0.4434, 0.8807], ["O", 0.4143, 0.7862, 0.8592], ["O", 0.923, 0.8103, 0.151], ["Sc", 0.1745, 0.5906, 0.4739], ["Sc", 0.319, 0.0293, 0.1696], ["O", 0.5266, 0.2547, 0.6856], ["O", 0.694, 0.0691, 0.0107], ["O", 0.3705, 0.0177, 0.7562], ["O", 0.8578, 0.0186, 0.6743], ["O", 0.2874, 0.2677, 0.8172], ["Sc", 0.8096, 0.5266, 0.968], ["O", 0.0517, 0.977, 0.3256], ["Sc", 0.2345, 0.2778, 0.4062], ["Sc", 0.6634, 0.6913, 0.226], ["O", 0.1369, 0.4308, 0.4047], ["O", 0.1362, 0.0521, 0.8343], ["Sc", 0.5933, 0.967, 0.3804], ["O", 0.8331, 0.2214, 0.5412], ["O", 0.1366, 0.2077, 0.0926], ["O", 0.6827, 0.8046, 0.7787], ["Sc", 0.4415, 0.6972, 0.4736], ["Sc", 0.5215, 0.8918, 0.7307], ["O", 0.4838, 0.6361, 0.146], ["O", 0.4192, 0.3642, 0.4016], ["Sc", 0.0964, 0.8314, 0.1967], ["O", 0.5042, 0.0496, 0.2361], ["Sc", 0.0233, 0.1502, 0.2495], ["O", 0.6119, 0.5578, 0.8909], ["O", 0.6662, 0.7861, 0.047], ["O", 0.1824, 0.8254, 0.8064], ["O", 0.9206, 0.9481, 0.8986], ["O", 0.9997, 0.5594, 0.5562], ["Sc", 0.1832, 0.416, 0.7768], ["Sc", 0.2296, 0.1267, 0.6968], ["Sc", 0.5914, 0.9499, 0.1036], ["Sc", 0.8435, 0.8128, 0.9922], ["O", 0.5662, 0.5816, 0.3743], ["Mg", 0.8668, 0.9393, 0.2688], ["O", 0.0817, 0.736, 0.3833], ["Sc", 0.6384, 0.6346, 0.7223], ["O", 0.6165, 0.9527, 0.5674], ["O", 0.2942, 0.2379, 0.5672], ["O", 0.2635, 0.751, 0.5498], ["Sc", 0.7625, 0.2474, 0.365], ["Sc", 0.7853, 0.0717, 0.8472], ["O", 0.2043, 0.4341, 0.988], ["Sc", 0.1039, 0.5994, 0.9899], ["O", 0.8272, 0.4159, 0.4041], ["O", 0.9527, 0.7762, 0.6618]]}, "run_times": ["r²SCAN and HSE06 on the channel's crystal in our DFT code (8 atoms): 28 s on 16 vCPUs (AMD EPYC).", "melt and quench of the insulator on the channel with PET-MAD, 10 runs (247 atoms): 612 to 2,354 s each on 16 vCPUs (AMD EPYC, Intel Xeon).", "r²SCAN relaxation of the stack in our DFT code, 10 runs (247 atoms): 289 to 484 s each on 16 vCPUs (AMD EPYC, Intel Xeon).", "melt, quench and vibrations of the glass with PET-MAD, on its energy's gradient, 6 runs (108 atoms): 1,767 to 1,915 s each on 4 vCPUs (Intel Xeon).", "r²SCAN relaxation of the glass in our DFT code, 6 runs (108 atoms): 91 to 303 s each on 16 vCPUs (AMD EPYC, Intel Xeon).", "levels of the glass in our DFT code, once with HSE06 and twice with dielectric-dependent PBE0, 6 runs (108 atoms): 228 to 357 s each on 16 vCPUs (AMD EPYC)."]}